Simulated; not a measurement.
{"formula": "YFeAl4", "space_group": "Pmma", "property": "magnetic ground state among collinear orders", "method": {"name": "r²SCAN", "program": "dft", "known_error": "On metals of V to Ni other than oxides and halides in our tests, it told rightly whether a magnet has a net moment or is an antiferromagnet in 82 of 96, made strong magnets' net moments 14% too large on average, and gave moments to 13 of 22 that have no magnetic order. Its competing phases and elements may have used any of our builds. Put on one zero, their energies agreed within 0.13 meV per atom in nine of ten, but about one magnetic run in fifty ended in another state."}, "notes": ["The moments are spins alone, and a site's is that within a sphere whose radius is about 0.4 of its atom's shortest bond.", "r²SCAN puts the magnetic metals Cr, Fe and Co too low in energy beside many of their compounds, so one that has been made can seem unstable, most of all where that element is among its competing phases.", "Plain r²SCAN's moments in the antiferromagnetic metals that we tested were about right where the measured ones are large, but 1 to 2 μB too high where those are about 2 μB or less. Plain r²SCAN also gives moments, small or large, to many metals that have no magnetic order."], "caution": "Some of these results are doubtful; see the notes after them.", "values": {"magnetic_order": "antiferromagnetic", "kind_of_order_is_decided_in_this_method": true, "net_moment_μB_per_formula_unit": 0.0, "site_moments_μB": {"Fe": [1.35, -1.35]}, "list_of_orders": [{"order": "the ground state's order (spins opposed in all of the Fe–Fe pairs at 4.01 Å, none at 4.58 Å, none at 5.63 Å and none at 6.70 Å)", "energy_meV_per_magnetic_atom": -29}, {"order": "spins opposed in all of the Fe–Fe pairs at 4.01 Å, none at 4.58 Å, all at 5.63 Å and all at 6.70 Å (1.0 μB on Fe)", "energy_meV_per_magnetic_atom": -9.6}, {"order": "parallel spins (0.7 μB on Fe)", "energy_meV_per_magnetic_atom": 0}, {"order": "spins opposed in all of the Fe–Fe pairs at 4.01 Å, half at 4.58 Å, half at 5.63 Å and all at 6.70 Å (0.6 μB on Fe)", "energy_meV_per_magnetic_atom": 2.9}]}, "structure": {"cell": {"a": 7.636, "b": 4.003, "c": 6.734}, "sites": [["Y", "2e", 0.25, 0, 0.3786], ["Fe", "2e", 0.25, 0, 0.8085], ["Al", "2a", 0, 0, 0], ["Al", "2f", 0.25, 0.5, 0.0404], ["Al", "4j", 0.0694, 0.5, 0.6943]], "relaxed_in": "r²SCAN", "starting_structure": "a calculated one from the Alexandria database"}, "ground_state": {"method": "r²SCAN", "program": "dft", "energy_above_hull_meV_per_atom": 42}, "notes_on_the_results": {"notes": ["By their coarse meshes of k-points, the list's energies can be several meV off.", "Spins are opposed in all of the Fe–Fe pairs at 4.00 Å and in none at 4.61 Å. The spins form alternating (010) layers, 4.0 Å apart.", "This is the lowest state found from 19 collinear starts. The list's distances and energies, per Fe, are from rougher runs with fewer k-points, on the structure relaxed from parallel spins. With the two compared states relaxed and with the full k-points, this state lies 33 meV per Fe below parallel spins. The list leaves out further states, from +2.9 up."]}}